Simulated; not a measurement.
{"formula": "Rb3LiNp2Se6", "space_group": "C2/m", "property": "effective masses", "method": {"name": "r²SCAN+rVV10 without spin–orbit coupling or phonons, as the bare bands' conductivity masses, averaged over each edge's carriers at 300 K", "program": "The DFT code and BoltzTraP2 26.3.1"}, "notes": ["A carrier's mass is the harmonic mean over directions.", "The distance to the next band is the least at one k-point, among the states within 0.1 eV of the edge.", "The masses are averaged over magnetic domains.", "The moments are held in their order, which a real crystal may have lost at 300 K. Another order, even of nearly the same energy, can halve or double a heavy mass.", "Values are capped at 50 mₑ. A heavier mass is only rough, and the interpolation's noise can make it far too light.", "In reality an actinide's 5f bands are much changed by spin–orbit coupling and by correlation, which are left out, so the figures for any edge that is made of them are only a rough guide.", "The remaining notes are on the crystal's structure and ground state.", "A partly filled 5f shell has several states in r²SCAN, and a calculation can end in one that is up to 0.1 eV per atom above the lowest, with another gap and another ranking of the magnetic orders.", "The ground state's moments on neptunium are the spins alone, without the orbital moments that spin–orbit coupling brings. The real moments on neptunium, and their order, may be quite different, or they may vanish.", "r²SCAN puts the filled 5f levels of neptunium too high and the empty ones too low, so the real gap may be much wider than r²SCAN's.", "With spin–orbit coupling a gap in r²SCAN+rVV10 is usually too narrow, so it needn't be nearer the real one than the gap without.", "r²SCAN+rVV10 can choose the wrong magnetic order, or give one to a crystal that really has none."], "caution": "Some of these results are doubtful; see the notes after them.", "structure": {"cell": {"a": 7.307, "b": 12.669, "c": 8.2, "beta": 107.08}, "sites": [["Rb", "2a", 0, 0, 0], ["Rb", "4g", 0, 0.3413, 0], ["Li", "2d", 0, 0.5, 0.5], ["Np", "4h", 0, 0.1673, 0.5], ["Se", "4i", 0.2197, 0, 0.6917], ["Se", "8j", 0.2391, 0.3264, 0.6972]], "relaxed_in": "r²SCAN+rVV10", "starting_structure": "a calculated one from the Alexandria database"}, "values": {"electron_mass_mₑ": "over 50", "electron_masses_by_direction_mₑ": {"along a": "over 50", "along b": "over 50", "normal to the ab plane": "over 50"}, "electron_density_of_states_mass_mₑ": 18, "effective_density_of_conduction_states_at_300_K_per_cm3": 1.9e+21, "distance_to_the_next_conduction_band_of_its_spin_eV": 0.07, "hole_mass_mₑ": 30, "hole_masses_by_direction_mₑ": {"along a": 23, "along b": 24, "normal to the ab plane": "over 50"}, "hole_density_of_states_mass_mₑ": 12, "effective_density_of_valence_states_at_300_K_per_cm3": 1.1e+21, "distance_to_the_next_valence_band_of_its_spin_eV": 0.04}, "ground_state": {"method": "r²SCAN+rVV10", "program": "dft", "energy_above_hull_meV_per_atom": 11, "magnetic_order": "antiferromagnetic"}, "notes_on_the_results": {"notes": ["Electrons: 74 mₑ along a, 82 along b and 3000 normal to the ab plane, with a harmonic mean of 110. Their density-of-states mass, with all bands and valleys, is 18.0 mₑ. At the edge's own wavevector, the next band of its spin lies 0.10 eV higher. Among the states within 0.1 eV of the edge, that vertical distance falls to about 0.07 eV.", "Holes: 22.9 mₑ along a, 23.5 along b and 68 normal to the ab plane, with a harmonic mean of 29.7. Their density-of-states mass, with all bands and valleys, is 12.5 mₑ. At the edge's own wavevector, the next band of its spin lies 0.06 eV lower. Among the states within 0.1 eV of the edge, that vertical distance falls to about 0.04 eV.", "The gap of these bands, 1.19 eV, is well under HSE06's, 2.30, so their edges may be other states than the real ones, or have other shapes.", "The magnetic cell is twice as large as the crystal's primitive cell. That folds the bands, so the next band can be the same one, brought from another wavevector.", "The remaining notes are on the crystal's structure and ground state.", "The ground state's band edges weren't searched for again with spin–orbit coupling, so its gap with that may be too wide."], "on_the_method": {"known_error": "We have no test on magnets or on bands as narrow as its electrons' and holes', whose masses depend strongly on the functional, and whose real carriers often hop as small polarons."}}, "run_times": {"this_property": ["r²SCAN+rVV10 single point with band energies, 4 runs (24 atoms, 72 k-points, spin-polarised): from 10 min (bands at 43 k-points) to 33 min (bands at 165 k-points) on 16 vCPUs, summing to 83 min.", "BoltzTraP2, band interpolation and Boltzmann transport (24 atoms, 28 bands, 172 irreducible k-points): 6 s on 4 vCPUs (AMD EPYC).", "Together these used 22 vCPU-hours."]}}